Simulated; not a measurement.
{"material": "amorphous Si₂₃Te₅₁Se₂₆", "nominal_atomic_percent": {"Se": 26.0, "Si": 23.0, "Te": 51.0}, "how_its_cells_were_made": "A learned potential (a NEP) cooled 6 melts of about 100 atoms (starting temperature 1200 K) at 0.7 K/ps, under 0.3 GPa, and another, PET-MAD, annealed them. VASP, in r²SCAN+rVV10 without spin, then relaxed each glass's atoms and volume at 0 K. The melts were cooled under a load, which was chosen to bring six trial glasses near their measured densities. So fast a quench leaves more disorder than a real glass has, and the composition may really crystallise or unmix.", "cell": "Number 5 of 6. One cell's values scatter about the glass's.", "atoms_in_the_cell": {"Se": 26, "Si": 23, "Te": 51}, "structure": {"method": "A learned potential's quench, last relaxed in r²SCAN+rVV10 by our DFT code.", "cubic_cell_side_angstrom": 14.996, "positions_angstrom": {"Se": [[13.03, 13.44, 4.02], [0.39, 0.3, 11.29], [6.66, 4.35, 0.82], [11.73, 12.74, 0.74], [13.38, 3.51, 11.71], [9.01, 11.06, 9.94], [2.79, 1.05, 8.71], [11.04, 12.16, 6.84], [8.42, 10.64, 0.5], [12.62, 0.36, 13.4], [10.9, 10.23, 3.45], [13.29, 5.06, 1.65], [5.31, 11.79, 1.77], [13.7, 9.26, 1.17], [13.26, 2.78, 4.71], [3.09, 7.29, 11.63], [13.89, 9.27, 10.51], [7.66, 13.09, 7.03], [6.62, 7.65, 14.61], [8.55, 9.31, 6.93], [5.86, 4.78, 12.26], [1.47, 0.67, 5.08], [5.85, 11.7, 12.94], [14.3, 1.31, 1.57], [3.16, 12.91, 10.77], [3.33, 5.64, 0.06]], "Si": [[1.94, 14.66, 7.09], [10.15, 11.68, 14.41], [6.72, 12.15, 0.05], [14.21, 3.25, 2.71], [14.32, 1.71, 12.76], [9.64, 13.81, 6.1], [11.26, 12.44, 2.94], [11.08, 5.27, 2.3], [8.61, 8.91, 9.21], [5.51, 5.67, 14.36], [0.21, 4.88, 11.74], [2.21, 7.18, 13.76], [9.07, 11.4, 7.69], [3.86, 5.16, 11.26], [4.41, 13.47, 12.61], [14.34, 11.56, 4.14], [4.14, 14.21, 9.1], [13.13, 9.65, 3.39], [12.79, 10.84, 11.76], [0.94, 9.54, 1.57], [0.2, 2.42, 5.89], [13.74, 13.89, 12.03], [7.84, 6.31, 1.07]], "Te": [[8.89, 2.42, 13.33], [14.34, 2.34, 8.25], [5.81, 1.9, 6.06], [10.8, 6.82, 4.29], [3.89, 13.1, 6.82], [0.59, 6.17, 9.57], [13.56, 5.0, 8.13], [1.38, 11.79, 2.64], [7.86, 14.39, 0.13], [7.86, 6.94, 3.49], [12.04, 12.88, 10.46], [14.63, 11.84, 13.16], [9.3, 13.92, 3.59], [4.34, 8.51, 2.52], [10.51, 1.07, 6.81], [6.68, 4.21, 4.61], [10.98, 9.7, 13.07], [12.43, 8.79, 8.49], [14.82, 6.48, 13.67], [14.8, 13.57, 7.94], [3.74, 2.07, 1.87], [1.75, 7.78, 3.18], [0.84, 2.4, 14.73], [9.85, 3.58, 9.38], [1.65, 4.5, 5.68], [6.67, 3.9, 8.77], [9.83, 4.65, 12.0], [6.49, 14.81, 9.78], [9.78, 3.14, 2.65], [2.4, 9.58, 14.47], [3.94, 4.75, 8.78], [10.19, 6.4, 0.19], [3.98, 14.18, 1.65], [2.62, 9.87, 9.15], [5.9, 1.03, 3.46], [2.56, 13.69, 14.28], [10.48, 0.85, 9.59], [10.45, 7.23, 9.64], [0.06, 11.19, 6.57], [1.68, 4.21, 2.96], [5.17, 9.54, 4.91], [9.36, 13.58, 12.94], [5.25, 10.26, 8.88], [2.04, 8.19, 6.94], [7.67, 5.59, 6.87], [2.22, 3.34, 11.98], [13.59, 7.65, 4.83], [10.77, 2.06, 0.31], [5.39, 0.76, 12.13], [6.49, 8.1, 10.23], [4.59, 7.34, 6.48]]}}, "density": {"method": "The volume that VASP's r²SCAN+rVV10 gave after the learned potential's quench.", "known_error": "It was about 4% under the measured density in 32 chalcogenide glasses and films.", "g_per_cm3": 4.53}, "thermal_conductivity": {"method": "Calculated by the harmonic theory of Allen and Feldman, in r²SCAN+rVV10 without spin, by our plane-wave PAW DFT code. That relaxed the cell's atoms again at its volume, to 0.003 eV/Å, and found its force constants by perturbation theory, at 300 eV and Γ. They were interpolated to 4×4×4 wavevectors. The long-ranged forces of the Born charges are left out in this cell, where the filled and empty levels at that k-point, which may be a defect's, lie within 0.5 eV, and the levels there are smeared by 0.05 eV. A mode's diffusivity sums its couplings to the others by the heat flux, and we gave that sum's delta function a Gaussian's standard deviation of 0.35 meV, which is four spacings of the lower half of the modes. The modes have Bose–Einstein statistics, and the structure is frozen at every temperature. Anharmonicity, the long free paths of sound waves, any electrons' heat and a film's interfaces are left out.", "known_error": "It usually reads low, and it failed its check on changes. For about 35 chalcogenide glasses and films at room temperature, it gave a median of about 0.75 of the measured value, and 0.6 to 1.15 for eight in ten. Most bulk selenides read about 0.7, as did Ge₂Sb₂Te₅, the best-measured film, while one laboratory's films and two Te-rich glasses mostly read high. It followed the changes among bulk Ge–Ga–Se glasses, but among like tellurides it did worse than assuming none. Other temperatures are unchecked, and many such glasses soften or crystallise below 600 K.", "cautions": ["Some of these results are doubtful; see the notes after them."], "at_300_k_w_per_m_k": 0.125, "along_x_y_and_z_at_300_k_w_per_m_k": [0.136, 0.113, 0.127], "by_temperature_w_per_m_k": {"100 K": 0.115, "150 K": 0.12, "200 K": 0.123, "250 K": 0.124, "300 K": 0.125, "400 K": 0.126, "500 K": 0.127, "600 K": 0.127}, "notes_on_the_results": {"cautions": ["In this cell, some interpolated modes away from Γ are imaginary, and are left out."]}}, "run_times": ["r²SCAN+rVV10 relaxation, perturbation theory and Allen–Feldman sums in our DFT code (100 atoms): 960 s on 16 vCPUs (AMD EPYC)."]}